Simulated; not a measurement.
{"formula": "Na3Cr2ZrSe6", "space_group": "C2/m", "property": "magnetic ground state among collinear orders", "method": {"name": "r²SCAN", "program": "dft", "known_error": "On metals of V to Ni other than oxides and halides in our tests, it told rightly whether a magnet has a net moment or is an antiferromagnet in 82 of 96, made strong magnets' net moments 14% too large on average, and gave moments to 13 of 22 that have no magnetic order. Its competing phases and elements may have used any of our builds. Put on one zero, their energies agreed within 0.13 meV per atom in nine of ten, but about one magnetic run in fifty ended in another state."}, "notes": ["The moments are spins alone, and a site's is that within a sphere whose radius is about 0.4 of its atom's shortest bond.", "A label such as Se1 counts that element's sites, in the structure's order.", "The polarisation is averaged over about 0.1 eV.", "Without a U, r²SCAN can turn an insulating sulfide or selenide with moments into a metal, as r²SCAN did GaV₄S₈ in our tests, though most such metals had no gap in HSE06 either.", "r²SCAN can give a metal moments that are too large, or that the real one lacks, and can choose the wrong order.", "r²SCAN puts the magnetic metals Cr, Fe and Co too low in energy beside many of their compounds, so this crystal's energy above the hull may be too high."], "caution": "Some of these results are doubtful; see the notes after them.", "values": {"magnetic_order": "ferromagnetic", "kind_of_order_is_decided_in_this_method": false, "net_moment_μB_per_formula_unit": 7.0, "magnetisation_T": 0.31, "site_moments_μB": {"Cr": 3.29, "Zr": 0.11, "Se1": -0.06, "Se2": -0.06}, "spin_polarisation_at_fermi_level_percent": 100, "whole_band_gap_of_the_insulating_spin_eV": 1.68, "list_of_orders": [{"order": "parallel spins", "energy_meV_per_magnetic_atom": 0}, {"order": "spins opposed in none of the Cr–Cr pairs at 3.83 Å and half at 7.20 Å", "energy_meV_per_magnetic_atom": 3.8}, {"order": "spins opposed in none of the Cr–Cr pairs at 3.83 Å and all at 7.20 Å", "energy_meV_per_magnetic_atom": 7.1}, {"order": "spins opposed in all of the Cr–Cr pairs at 3.83 Å and none at 7.20 Å", "energy_meV_per_magnetic_atom": 9.7}]}, "structure": {"cell": {"a": 6.64, "b": 11.568, "c": 7.199, "beta": 107.55}, "sites": [["Na", "2a", 0, 0, 0], ["Na", "4g", 0, 0.3352, 0], ["Cr", "4h", 0, 0.1674, 0.5], ["Zr", "2d", 0, 0.5, 0.5], ["Se", "4i", 0.2303, 0, 0.7128], ["Se", "8j", 0.2449, 0.3303, 0.7125]], "relaxed_in": "r²SCAN", "starting_structure": "a calculated one from the Alexandria database"}, "ground_state": {"method": "r²SCAN", "program": "dft", "energy_above_hull_meV_per_atom": 30}, "notes_on_the_results": {"notes": ["By their coarse meshes of k-points, the list's energies can be several meV off.", "The magnetic order is undecided, since the lowest states are too close to rank with confidence. One of them has opposed spins and no net moment, and the values are for another.", "This is the lowest state found from 13 collinear starts. The list's distances and energies, per Cr, are from rougher runs with fewer k-points, on the structure relaxed from parallel spins. With the two compared states relaxed and with the full k-points, the best other state lies 0.9 meV per Cr higher. The list leaves out further states, from +12.8 up.", "The ground state's Fermi level lies about 0.3 eV above a gap of about 1.1 eV, with 1 electron between them for every 12 atoms. It is a half-metal, with its gap in the minority spin."]}}